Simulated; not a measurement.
{"formula": "ScWN3", "space_group": "R3c", "property": "lattice thermal conductivity", "of": {"temperature_K": 300}, "method": {"name": "the phonons' Boltzmann equation by relaxation times, with three-phonon and isotope scattering, and wave-like tunnelling between branches, on forces from r²SCAN", "program": "The DFT code and phono3py 4.13, with our own scripts for the force constants", "known_error": "In our tests near 300 K, some in PBEsol, crystals that were too anharmonic for this method or had imaginary modes came out at 0.3 to 4 times the measured value."}, "notes": ["The crystal is taken as perfectly ordered, and any mixing of its elements on one kind of site, as in a solid solution, would usually lower the conductivity, and greatly if their masses differ widely.", "Wavevectors q are in the reciprocal axes of the conventional cell.", "The values leave out spin–orbit coupling.", "The remaining notes are on the crystal's structure and ground state.", "The gap in r²SCAN is typically 20 to 30% too narrow, by our tests.", "With spin–orbit coupling a gap in r²SCAN is usually too narrow, so it needn't be nearer the real one than the gap without."], "caution": "Some of these results are doubtful; see the notes after them.", "values": {"conductivity_W_per_m_K": null}, "structure": {"cell": {"a": 5.318, "c": 14.16}, "sites": [["Sc", "6a", 0, 0, 0], ["W", "6a", 0, 0, 0.2207], ["N", "18b", 0.0545, 0.3402, 0.2782]], "relaxed_in": "r²SCAN", "starting_structure": "a calculated one from the Alexandria database"}, "ground_state": {"method": "r²SCAN", "program": "dft", "energy_above_hull_meV_per_atom": 49, "magnetic_order": "none"}, "notes_on_the_results": {"notes": ["The conductivity isn't settled, since the fitted force constants give imaginary phonons, among them a long sound wave of 10i cm⁻¹ at q = (1/12, 0, 1/3) (in the Brillouin zone of R3c), moving the atoms mostly perpendicular to c, with 69% of its kinetic energy on W, 17% on Sc and 14% on N, which may be the fit's error or a real instability.", "With the imaginary modes simply left out, phono3py gives 8.5 W/(m K) at 300 K, as a mean over directions, with principal values from 7.3 to 9.0. That is by relaxation times and tunnelling, and without four-phonon scattering. It may be far off, and counts as no value. In our test in DFT, five real crystals with modes of up to 110i cm⁻¹ came out at 0.3 to 1.9 times their measured conductivities.", "A separate calculation of its harmonic spectrum, by frozen waves, found no imaginary mode at its own wavevectors."]}, "run_times": {"this_property": ["Drawing of randomly displaced supercells: 1 s on 4 vCPUs (Intel Xeon).", "r²SCAN single point, 100 runs: from 7 s to 78 s (both of those: 30 atoms, 18 k-points) on 4 vCPUs, summing to 32 min.", "r²SCAN single point, 45 runs: from 7 s to 27 s (both of those: 50 atoms, 12 k-points) on 16 vCPUs, summing to 8.0 min.", "r²SCAN single point (50 atoms, 9 k-points): 3 s on one H100 GPU.", "r²SCAN DFPT permittivity and Born charges with their ground state (10 atoms, 5×5×5 k-mesh, further k-points of its own for the field's response): 36 s on 4 vCPUs (AMD EPYC 7R13).", "phono3py, harmonic phonons, after a fit of force constants to given forces (10 atoms, 1,089 q-points): 43 s on 16 vCPUs (AMD EPYC).", "phono3py, phonon Boltzmann transport by relaxation times with three-phonon scattering, after a fit of force constants to given forces (10 atoms, 1,089 q-points): 4.3 min on 16 vCPUs (AMD EPYC).", "Together these used 5.7 vCPU-hours and 3 s of an H100."]}}